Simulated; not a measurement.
{"formula": "Rb2BaZn2Se4", "space_group": "C2/m", "property": "spin–orbit splittings at the band edges", "method": {"name": "r²SCAN with spin–orbit coupling", "program": "dft", "known_error": "In our tests on 11 semiconductors with no atom heavier than tellurium, r²SCAN's split-off energies were typically 5% under the measured ones (in Carrier and Wei, arXiv:cond-mat/0403409), while its gaps are usually too narrow, and its spin splittings have had only one test against measurement (Sakano et al., arXiv:1205.3005)."}, "notes": ["The bands, and so the gap, were made self-consistent with spin–orbit coupling, with no atom moved.", "The crystal has an inversion, which with time reversal keeps every level twofold, so no band's spins are split.", "Coordinates of k are in the reciprocal axes of the conventional cell.", "The remaining notes are on the crystal's structure and ground state.", "The gap in r²SCAN+rVV10 is typically 20 to 30% too narrow, by our tests."], "values": {"r²SCAN_gap_without_the_coupling_eV": 1.99, "r²SCAN_gap_with_the_coupling_eV": 1.97, "valence_top_at": "zone-boundary point k = (1, 0, −0.5)", "conduction_bottom_at": "Γ", "valence_spin_splitting_meV": 0, "valence_spin_splitting_coefficient_α_eV_Å": 0, "conduction_spin_splitting_meV": 0, "conduction_spin_splitting_coefficient_α_eV_Å": 0}, "structure": {"cell": {"a": 16.816, "b": 4.267, "c": 8.459, "beta": 113.38}, "sites": [["Rb", "4i", 0.1251, 0, 0.5539], ["Ba", "2a", 0, 0, 0], ["Zn", "4i", 0.3271, 0, 0.033], ["Se", "4i", 0.2127, 0, 0.1562], ["Se", "4i", 0.4708, 0, 0.2518]], "relaxed_in": "r²SCAN+rVV10", "starting_structure": "a calculated one from the Alexandria database"}, "ground_state": {"method": "r²SCAN+rVV10", "program": "dft", "energy_above_hull_meV_per_atom": 40, "magnetic_order": "none"}, "notes_on_the_results": {"notes": ["Without the coupling, neither edge is a threefold level that lies clear of the other bands, so no split-off energy is given."]}, "run_times": {"this_property": ["r²SCAN single point, 2 runs (9 atoms): 11 s (36 k-points) and 23 s (144 k-points) on 4 vCPUs (Intel Xeon).", "r²SCAN single point with band energies (9 atoms, 36 k-points, bands at 86 k-points): 13 s on 16 vCPUs (Intel Xeon).", "r²SCAN single point with band energies, 2 runs (9 atoms, 36 k-points): 20 s (bands at 21 k-points) and 23 s (bands at 11 k-points) on 4 vCPUs (Intel Xeon).", "r²SCAN+SOC single point with band energies (9 atoms, 36 k-points, with a search for the band edges over many further k-points): 11 s on 16 vCPUs (Intel Xeon).", "Together these used 12 vCPU-minutes."]}}